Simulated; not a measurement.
{"formula": "Cu2HgGeSeS3", "space_group": "Cm", "property": "surface energy and band edges", "of": {"face": "(1 1 0)", "terminations": ["half a plane of Hg, with Se at 0.67 Å beneath it as cut", "half a plane of Hg, with S at 0.69 Å beneath it as cut"]}, "method": {"name": "r²SCAN on a slab, with HSE06 for the band edges that are marked so", "program": "dft", "known_error": "In our tests on ten faces, ionisation energies were on average 0.4 eV off in HSE06 and 0.8 in r²SCAN, and up to 1.1 and 1.7 too low (MgO), and seven faces' affinities 0.3 and 0.4 eV off on average, and up to 0.9 and 1.2; the surface energy is untested."}, "notes": ["The cut leaves half of one plane on each side, and a face that ends in a whole plane can have very different values.", "The cut breaks 4.5 Hg–S (2.57 to 2.60 Å), 3.0 Cu–S (2.29 Å), 3.0 Cu–Se (2.44 Å) and 1.5 Hg–Se (2.64 Å) bonds per nm², for the two new faces together.", "The slab's two sides differ, so its energy and stress are their means, and any pair of numbers is in the order of the terminations.", "The slab is bare and stoichiometric. A learned potential (PET-OMat) chose its cut and starting positions, from which r²SCAN relaxed it, with its middle held. A reconstruction may have been missed.", "The values leave out spin–orbit coupling.", "The remaining notes are on the crystal's structure and ground state.", "r²SCAN puts Cu's and Ag's filled d levels too high, so such a compound's gap is typically 0.6 to 1.1 eV too narrow, and can close."], "caution": "Some of these results are doubtful; see the notes after them.", "structure": {"cell": {"a": 7.894, "b": 7.877, "c": 6.596, "beta": 126.21}, "sites": [["Cu", "4b", 0, 0.2351, 0], ["Hg", "2a", 0.4911, 0, 0.4839], ["Ge", "2a", 0.9815, 0, 0.4806], ["Se", "2a", 0.3548, 0, 0.7649], ["S", "2a", 0.8938, 0, 0.7505], ["S", "4b", 0.3546, 0.2751, 0.2156]], "relaxed_in": "r²SCAN", "starting_structure": "a calculated one from the Open Quantum Materials Database", "slab": {"atoms": 80, "thickness_A": 24.8, "surface_cell": {"a": 6.6, "b": 10.31, "gamma": 100.8}}}, "values": {"mean_surface_energy_J_per_m2": 0.41, "ionisation_energy_eV": [4.79, 5.06], "electron_affinity_eV": [4.56, 4.84], "ionisation_energy_hse06_eV": [5.28, 5.59], "electron_affinity_hse06_eV": [4.33, 4.64], "mean_tensile_surface_stress_averaged_over_directions_N_per_m": -0.1, "outer_atoms_move_out_from_slab_middle_A": [{"Hg": -0.96}, {"Hg": -0.98}]}, "ground_state": {"method": "r²SCAN", "program": "dft", "energy_above_hull_meV_per_atom": 24, "magnetic_order": "none"}, "notes_on_the_results": {"notes": ["Relaxing moves Hg atoms by up to 1.1 Å, so the values are of a face that has rearranged, and may no longer end as it was cut."]}, "run_times": {"this_property": ["The learned potential PET-OMat, first guess at the structure, which DFT may not use (8 atoms): 7 s on 4 vCPUs (Intel Xeon).", "The learned potential PET-OMat, screening and relaxations of candidate slabs, 4 runs (at most 128 atoms): from 38 s (1 face) to 4.0 min (13 faces) on 16 vCPUs, summing to 7.6 min.", "r²SCAN single point, 26 runs: from 23 s (16 atoms, 105 k-points) to 8.6 min (80 atoms, 54 k-points, cell with vacuum) on 16 vCPUs (AMD EPYC), summing to 54 min.", "r²SCAN single point, 4 runs (8 atoms): from 31 s (225 k-points) to 43 s (210 k-points) on 4 vCPUs (AMD EPYC), summing to 2.6 min.", "r²SCAN relaxation in a fixed cell, 4 runs (12 k-points, cell with vacuum): from 92 s (48 atoms, 5 steps) to 4.6 min (80 atoms, 6 steps) on 16 vCPUs (AMD EPYC), summing to 12 min.", "r²SCAN single point with band energies, 2 runs (80 atoms, 15 k-points, bands at 17 k-points, cell with vacuum): 4.5 to 4.8 min each on 16 vCPUs (AMD EPYC).", "r²SCAN single point with band energies, 2 runs (8 atoms, bands at 1 k-point): 20 s (100 k-points) and 21 s (128 k-points) on 4 vCPUs (AMD EPYC).", "HSE06 single point with band energies, 2 runs (8 atoms, 100 k-points): 59 s (bands at 3 k-points) and 66 s (bands at 5 k-points) on 16 vCPUs (AMD EPYC).", "HSE06 single point, 3 runs: from 47 s (8 atoms, 100 k-points) to 84 min (48 atoms, 6 k-points, cell with vacuum) on 16 vCPUs (AMD EPYC), summing to 2.7 h.", "Together these used 66 vCPU-hours.", "These runs were for 7 cuts of its faces together."]}}